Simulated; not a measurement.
{"formula": "BiZnCrO5", "space_group": "P2_1/c", "property": "relaxed structure and formation energy", "method": {"name": "r²SCAN+U (U = 1 eV on Cr)", "program": "dft", "known_error": "On oxides and halides with a U in our tests, it missed measured formation enthalpies by 0.03 eV per atom and volumes by 1% on average. Its competing phases and elements may have used any of our builds. Put on one zero, their energies agreed within 0.13 meV per atom in nine of ten, but about one magnetic run in fifty ended in another state."}, "notes": ["A learned potential took the relaxation's first steps, and DFT finished it. No distortion of lower symmetry was looked for, except any that an order of spins or orbitals brings, so the crystal may be unstable against one.", "The values with spin–orbit coupling rest on a further run, with no atom moved and the spins started along c. All the others leave it out. In our tests on four compounds of Pb, formation energies lay 0.12 eV per atom below measured enthalpies on average without the coupling, and 0.03 below with it.", "The hull is built from a list of measured and predicted phases of these elements, in the same method. Most of those were relaxed by a learned potential and then loosely by DFT, which in a few left the potential's cell as it was.", "The energies of the metals with a U, and of O₂, F₂ and Cl₂, each have a shift that is fitted to measured formation enthalpies.", "A label such as O1 counts that element's sites, in the structure's order.", "The formation energy is relative to rhombohedral Bi, hcp Zn, Cr's fitted energy and O₂'s fitted energy.", "r²SCAN+U can choose the wrong magnetic order, or give one to a crystal that really has none."], "caution": "Some of these results are doubtful; see the notes after them.", "values": {"formation_energy_eV_per_atom": -1.64, "energy_above_hull_meV_per_atom": 80, "band_gap_eV": 0.56, "gap_is_direct": false, "least_direct_gap_eV": 0.65, "density_g_per_cm3": 6.11, "volume_Å3_per_atom": 13.79, "magnetic_order": "ferromagnetic", "kind_of_order_is_decided_in_this_method": true, "net_moment_μB_per_formula_unit": 1.0, "formation_energy_with_spin_orbit_eV_per_atom": -1.583, "band_gap_with_spin_orbit_eV": 0.56, "dimensions_of_bonding": 3, "is_polar": false, "nearest_neighbours_Å": {"Cr–O": 1.66, "Zn–O": 1.98, "Bi–O": 2.19}, "neighbours": {"Bi": "6 O at 2.19 to 2.57 Å", "Zn": "6 O at 1.98 to 2.22 Å [ZnO₆ octahedron, uneven bonds, angles 81 to 103°]", "Cr": "4 O at 1.66 to 1.75 Å [CrO₄ tetrahedron, angles 95 to 116°]", "O1 and O5": "1 Cr at 1.66 to 1.72 Å, 1 Zn at 1.98 to 2.17 Å (Cr–O–Zn 127 to 149°) and 1 Bi at 2.53 to 2.57 Å", "O2 and O4": "1 Cr at 1.68 to 1.75 Å, 1 Zn at 2.06 to 2.22 Å and 1 Bi at 2.27 to 2.45 Å", "O3": "2 Zn at 2.05 and 2.15 Å and 2 Bi at 2.19 and 2.22 Å"}, "shortest_distances_of_other_pairs_Å": {"Zn–Zn": 3.18, "Bi–Cr": 3.21, "Zn–Cr": 3.31, "Bi–Zn": 3.34, "Bi–Bi": 3.5}, "lowest_mixture_of_other_formulas": [{"formula": "Bi6Cr2O15", "space_group": "Ccc2", "share_of_atoms": 0.479, "formation_energy_eV_per_atom": -1.566, "structure_is_from": "the Materials Project"}, {"formula": "ZnCrO4", "space_group": "Cmcm", "share_of_atoms": 0.25, "formation_energy_eV_per_atom": -1.701, "structure_is_from": "the Materials Project"}, {"formula": "ZnCr2O4", "space_group": "Fd-3m", "share_of_atoms": 0.146, "formation_energy_eV_per_atom": -2.261, "structure_is_from": "the Materials Project"}, {"formula": "ZnO", "space_group": "P6_3mc", "share_of_atoms": 0.125, "formation_energy_eV_per_atom": -1.71, "structure_is_from": "the Materials Project"}], "energy_above_that_mixture_meV_per_atom": 80}, "structure": {"cell": {"a": 5.273, "b": 11.558, "c": 7.919, "beta": 113.86}, "sites": [["Bi", "4e", 0.0685, 0.1045, 0.1731], ["Zn", "4e", 0.4412, 0.0821, 0.8275], ["Cr", "4e", 0.194, 0.6458, 0.9734], ["O", "4e", 0.1516, 0.179, 0.6417], ["O", "4e", 0.2457, 0.5771, 0.1716], ["O", "4e", 0.2369, 0.026, 0.9842], ["O", "4e", 0.3025, 0.7101, 0.5109], ["O", "4e", 0.3097, 0.5782, 0.8329]], "relaxed_in": "r²SCAN+U (U = 1 eV on Cr)", "before_relaxation": {"source": "a calculated one from the Alexandria database", "space_group": "P2_1/c", "cell": {"a": 5.371, "b": 11.705, "c": 8.097, "beta": 113.5}, "sites": [["Bi", "4e", 0.0646, 0.104, 0.1717], ["Zn", "4e", 0.4449, 0.0828, 0.8307], ["Cr", "4e", 0.1851, 0.6448, 0.9681], ["O", "4e", 0.156, 0.1814, 0.6541], ["O", "4e", 0.2261, 0.5772, 0.1647], ["O", "4e", 0.242, 0.0244, 0.9872], ["O", "4e", 0.2982, 0.7116, 0.5092], ["O", "4e", 0.3082, 0.5754, 0.8325]]}}, "notes_on_the_results": {"notes": ["Through its 6 O, Bi shares edges with 1 Bi, 3 Zn and 1 Cr, and corners with 2 Zn and 2 Cr. Through its 6 O, Zn shares edges with 3 Bi and 1 Zn, and corners with 2 Bi and 4 Cr. Through its 4 O, Cr shares an edge with 1 Bi, and corners with 2 Bi and 4 Zn.", "No other structure of this formula was found to lie lower.", "Occupations of the d shells' natural orbitals, out of 1 for each spin, with U = 1 eV on Cr: Cr, majority 0.95, 0.45, 0.44, 0.42, 0.38 and minority 0.38, 0.37, 0.35, 0.32, 0.24.", "The electrons with a U may settle in several states, and this is the lowest that a search found in this cell.", "The band gap is indirect, from a point near k = (0.45, 0.19, −0.19) to the zone-boundary point k = (0, 0.5, 0). Both edges of the gap belong to the majority spin. The least direct gap within one spin lies at a point near k = (0.17, 0.04, −0.21). Here k is in the reciprocal axes of the conventional cell.", "Spin–orbit coupling changes the gap by at most a third, and on average narrows the direct gaps by under a third of the least one, so the bands are taken not to be inverted by it. Its band edges weren't searched for again with spin–orbit coupling, so its gap with that may be too wide.", "In our tests on oxides of tetravalent or pentavalent Cr, so narrow a gap in r²SCAN with a U was typically a quarter of HSE06's. So it may be several times too narrow, though the only one that we could set against measurement was too wide."]}, "run_times": {"relaxation_and_ground_state": ["The learned potential PET-OMat, first guess at the structure, which DFT may not use (32 atoms): 9 s on 4 vCPUs (Intel Xeon).", "r²SCAN+U single point, 22 runs: from 10 s (32 atoms, 48 k-points, light settings) to 76 s (64 atoms, 48 k-points, spin-polarised) on 16 vCPUs (AMD EPYC), summing to 12 min.", "r²SCAN+U single point, 2 runs (32 atoms, 12 k-points, spin-polarised, light settings): 21 to 24 s each on 4 vCPUs (AMD EPYC).", "r²SCAN+U search for the lowest filling of the orbitals, 2 runs (32 atoms, 6 k-points, spin-polarised, light settings): 31 s to 6.4 min each on 4 vCPUs (AMD EPYC).", "r²SCAN+U relaxation (32 atoms, 48 k-points, spin-polarised, 9 steps): 67 s on 16 vCPUs (AMD EPYC).", "r²SCAN+U single point with band energies, 4 runs (32 atoms, spin-polarised): from 25 s (40 k-points, bands at 20 k-points) to 95 s (96 k-points, bands at 122 k-points) on 16 vCPUs (AMD EPYC), summing to 3.6 min.", "r²SCAN+U+SOC single point with band energies (32 atoms, 40 k-points, bands at 20 k-points): 81 s on 16 vCPUs (AMD EPYC).", "Together these used 5.3 vCPU-hours."]}}